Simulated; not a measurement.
{"formula": "Sr3Mg2Cu2Sb4", "space_group": "P-3m1", "property": "effective masses", "method": {"name": "r²SCAN+rVV10 without spin–orbit coupling or phonons, as the bare bands' conductivity masses, averaged over each edge's carriers at 300 K", "program": "Our DFT code and BoltzTraP2 26.3.1", "known_error": "In our tests against HSE06 with spin–orbit coupling, r²SCAN's mean masses were 8% off for the electrons of 12 semiconductors and 13% off for the holes of nine, which were mostly too light."}, "notes": ["A carrier's mass is the harmonic mean over directions.", "The distance to the next band is the least at one k-point, among the states within 0.1 eV of the edge.", "Spin–orbit coupling on its heavy atoms can change the masses markedly.", "Spin–orbit coupling splits a degenerate valence top, and can make the holes' density-of-states mass lighter.", "The remaining notes are on the crystal's structure and ground state.", "With spin–orbit coupling a gap in r²SCAN+rVV10 is usually too narrow, so it needn't be nearer the real one than the gap without."], "caution": "The crystal's structure or ground state is in some doubt; see the notes after the results.", "structure": {"cell": {"a": 4.58, "c": 16.632}, "sites": [["Sr", "1a", 0, 0, 0], ["Sr", "2c", 0, 0, 0.2612], ["Mg", "2d", "1/3", "2/3", 0.4408], ["Cu", "2d", "1/3", "2/3", 0.8687], ["Sb", "2d", "1/3", "2/3", 0.1305], ["Sb", "2d", "1/3", "2/3", 0.6158]], "relaxed_in": "r²SCAN+rVV10", "starting_structure": "a calculated one from the Alexandria database"}, "values": {"electron_mass_mₑ": 0.49, "electron_masses_by_direction_mₑ": {"in the ab plane": 0.33, "along c": 6.1}, "electron_density_of_states_mass_mₑ": 1.6, "effective_density_of_conduction_states_at_300_K_per_cm3": 5.2e+19, "conduction_bottom_at": "M", "distance_to_the_next_conduction_band_eV": 0.08, "hole_mass_mₑ": 0.25, "hole_masses_by_direction_mₑ": {"in the ab plane": 0.17, "along c": 3.2}, "hole_density_of_states_mass_mₑ": 0.58, "effective_density_of_valence_states_at_300_K_per_cm3": 1.1e+19, "valence_top_at": "Γ", "distance_to_the_next_valence_band_eV": 0.0}, "ground_state": {"method": "r²SCAN+rVV10", "program": "our DFT code", "energy_above_hull_meV_per_atom": 11, "magnetic_order": "none"}, "repeats": [{"of": "a calculation of effective masses", "report": ["Carrier masses, on the structure that our DFT code relaxed, by BoltzTraP2 on VASP's bands in r²SCAN+rVV10 without spin–orbit coupling, whose gap is 0.46 eV. They are averaged over the carriers in all of a band edge's valleys at 300 K, with one relaxation time.", "Electrons, whose edge lies at M: 0.33 mₑ in the ab plane and 5.75 along c, with a harmonic mean of 0.48. Their density-of-states mass, with all bands and valleys, is 1.60 mₑ. At the edge's own wavevector, the next band lies 0.25 eV higher. Among the states within 0.1 eV of the edge, that vertical distance falls to about 0.08 eV.", "Holes, whose edge lies at Γ: 0.17 mₑ in the ab plane and 3.15 along c, with a harmonic mean of 0.25. Their density-of-states mass, with all bands and valleys, is 0.58 mₑ. Two bands meet at the edge.", "Each run chooses its own uniform k-mesh, which here has 225 points, so part of any difference from another run may be the mesh's."], "run_times": {"this_calculation": ["BoltzTraP2, band interpolation and Boltzmann transport (11 atoms, 7 bands, 652 irreducible k-points): 18 s on 4 vCPUs (AMD EPYC)."]}}], "notes_on_the_results": {"notes": ["Two bands meet at the valence top.", "The remaining notes are on the crystal's structure and ground state.", "In r²SCAN+rVV10, a gap as narrow as this crystal's is often half the real one, or less."]}, "run_times": {"this_property": ["Our DFT code, r²SCAN+rVV10 single point with band energies (11 atoms, 98 k-points, bands at 27 k-points): 18 s on 4 vCPUs (AMD EPYC).", "Our DFT code, r²SCAN+rVV10 single point with band energies, 5 runs (11 atoms, 98 k-points): from 17 s (bands at 165 k-points) to 26 s (bands at 250 k-points) on 16 vCPUs (AMD EPYC), summing to 1.7 min.", "BoltzTraP2, band interpolation and Boltzmann transport (11 atoms, 7 bands, 651 irreducible k-points): 19 s on 4 vCPUs (AMD EPYC).", "Together these used 29 vCPU-minutes."]}}